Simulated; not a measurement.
{"formula": "Ca3Pd2Ag7", "space_group": "R-3m", "property": "orbital make-up of the electronic states", "method": {"name": "r²SCAN, with Löwdin's projections of the states", "program": "our DFT code", "known_error": "In our tests on 61 crystals, our DFT code and VASP agreed within 0.05 eV on a centre and 1 point on a share nine times in ten, but another choice of orbitals often changes a share by 10 to 60% of itself, and typically moves a centre by 0.1 eV, or by 0.3 for an early metal's d and 0.7 for a metal's p."}, "notes": ["Our DFT code projects the states on free atoms' orbitals, made orthogonal by Löwdin's method, and our own script averages over energy, so counts and shares are approximate.", "A shell's centre is the mean energy of the middle 80% of its filled states, over all its element's atoms, and its marks are the means around their 10% and 90% points. Its count includes its share of the bonds, so a formally empty shell has one too.", "Energies are from the Fermi level, and states are counted down to −12 eV. A shell may have gaps between its marks, so its centre is a mean and needn't be a level. Weight in a distant band can pull a mark far out, and the centre too.", "Densities of states are of both spins, and are converged to about 5%, except beside narrow peaks and in dips. Those at the Fermi level are averaged over about 0.1 eV, so beside a steep edge they take in its tail.", "The empty d shell of Ca is projected on for the shares, and not for the counts.", "The d shell of Ca is wide enough to take in part of the neighbours' states, so its weight at the Fermi level can be too high."], "caution": "Some of these results are doubtful; see the notes after them.", "structure": {"cell": {"a": 5.564, "c": 27.572}, "sites": [["Ca", "3a", 0, 0, 0], ["Ca", "6c", 0, 0, 0.1402], ["Pd", "6c", 0, 0, 0.3331], ["Ag", "3b", 0, 0, 0.5], ["Ag", "18h", 0.1655, 0.8345, 0.251]], "relaxed_in": "r²SCAN", "starting_structure": "a calculated one from the Alexandria database"}, "values": {"filled_shells": {"Pd 4d": {"electrons_per_atom": 9.6, "centre_eV": -2.22, "lower_mark_eV": -4.1, "upper_mark_eV": -1.3}, "Ag 4d": {"electrons_per_atom": 9.9, "centre_eV": -5.03, "lower_mark_eV": -6.1, "upper_mark_eV": -3.8}}, "states_at_the_fermi_level_per_eV_per_atom": 0.42, "mean_states_per_eV_per_atom_in_ranges_from_the_fermi_level": {"−1.5 to 0 eV": 0.43, "−0.3 to 0 eV": 0.36, "0 to 0.3 eV": 0.47, "0 to 1.5 eV": 0.49}, "shares_at_the_fermi_level_percent": {"Ca 3d": 24, "Ag 4d": 9, "Pd 4d": 7, "the rest": 60}, "states_at_the_fermi_level_per_eV_per_atom_of_its_element": {"Ca 3d": 0.41, "Pd 4d": 0.19, "Ag 4d": 0.063}}, "ground_state": {"method": "r²SCAN", "program": "our DFT code", "energy_above_hull_meV_per_atom": 53, "magnetic_order": "none"}, "notes_on_the_results": {"notes": ["Within 1.5 eV of the Fermi level the density of states, per eV and atom and averaged over about 0.1 eV, is highest (1.09) at the lower end of that range. Within 1.5 eV of the Fermi level it is lowest (0.28) at −0.60 eV.", "The rest of the states lies in shells that aren't named, such as most elements' outer s, or in no orbital, as between the atoms. At the Fermi level it is so large that the named shells are a poor description. Most metals' empty p shells aren't projected on, so their neighbours' counts and shares take in part of that weight."]}, "run_times": {"this_property": ["Our DFT code, r²SCAN single point with density of states, 2 runs (12 atoms, 8×8×8 k-mesh, 14×14×14 k-mesh for the density of states): 30 to 53 s each on 16 vCPUs.", "Of these, the runs added for the analysis of the shells (methods run: r²SCAN) used 8.0 vCPU-minutes.", "Of these, the runs added for the analysis of the Fermi level (methods run: r²SCAN) used 14 vCPU-minutes.", "A calculation may also rest on runs that weren't added for it."]}}